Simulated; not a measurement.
{"title": "On HfF₄(100), Si(CH₃)₃(NMe₂) hands one NMe₂ to one Hf atom, and leaves with one of the surface's halogen atoms", "sort": "barrier of a ligand exchange", "process": "A model of a step in thermal atomic layer etching. Materials and reagents are varied systematically, so this pair needn't be a known or workable etch.", "equation": "F* + Si(CH₃)₃(NMe₂) → NMe₂* + SiF(CH₃)₃", "notation": "A star marks what is bound to the surface. Each gas is the one written molecule, though some would condense or form dimers, as those of Al and Ga do strongly. NMe₂ is dimethylamide.", "surface": "HfF₄(100). The reacting atom is one of the top Hf atoms, chosen for its low coordination. It starts with 6 F as neighbours, of which 1 F is terminal. Only paths that hand the ligand to that atom were searched.", "series": [{"series": "On fluorides and fluorinated surfaces, Si(CH₃)₃(NMe₂) hands one NMe₂ to a metal atom, and leaves with one of the surface's halogen atoms", "what_changes": "the surface", "here": "HfF₄(100)"}, {"series": "On surfaces of HfF₄, Si(CH₃)₃(NMe₂) hands one NMe₂ to a metal atom, and leaves with one of the surface's halogen atoms", "what_changes": "the face or the site", "here": "HfF₄(100)"}, {"series": "On HfF₄(100), a reagent hands one NMe₂ to one Hf atom, and leaves with one of the surface's halogen atoms", "what_changes": "the reagent", "here": "Si(CH₃)₃(NMe₂)"}, {"series": "On HfF₄(100), Si(CH₃)₃L hands one L to one Hf atom, and leaves with one of the surface's halogen atoms", "what_changes": "the ligand L", "here": "NMe₂"}], "method": {"slab": "The slab was cut from the crystal, at r²SCAN+rVV10's lattice, as a stoichiometric and nonpolar one whose ending the learned potential PET-MAD chose. Both its sides were relaxed in r²SCAN+rVV10 before its lowest atoms were held. For this record DFT relaxed all but the 54 held atoms of the slab's 160 (Hf₃₂F₁₂₈), in a periodic cell of 12.51 by 12.51 Å at 104° (1.52 nm²) that is 30 Å high.", "dft": "Plane-wave PAW DFT, with a cutoff of 570 eV (around which the plane waves fade out), the Γ point alone, Gaussian smearing of 0.02 eV and a dipole correction. Each gas is one molecule in a box, at the same cutoff. Structures were converged on r²SCAN+rVV10's own forces, to 0.03 eV/Å unless a doubt says otherwise, by our optimiser, in which a learned potential only chooses the next point. Each energy is then a single point with a search for lower electronic states, magnetic ones included. The values in HSE06-D3(BJ), rev-vdW-DF2, RPBE and ωB97M-V are such single points on r²SCAN+rVV10's structures, and not those methods' own minima or saddles. RPBE has no dispersion term, so can put a state that dispersion binds, as it does a large adsorbed molecule, far too high.", "search": "Paths were searched with the potential PET-MAD (PET-MAD-S 1.6, learned from r²SCAN without spin), with D3(BJ) added. From 15 choices of reacting atoms it relaxed 220 poses with the bonds half made, tried to climb from 36 of them to saddles, and drove the bonds from 20 other starts, and found 24 paths, repeats included. The choices were of these sorts: Si goes to a terminal F of the same Hf atom; Si goes to a terminal F that isn't bonded to that Hf atom; Si goes to a bridging F of the same Hf atom; Si goes to a bridging F that isn't bonded to that Hf atom. 3 of the lowest paths were then tried in DFT. The record gives one that runs downhill from the gas if there is one, and otherwise the lowest, preferring those without side reactions. Each saddle has a negative curvature in DFT, and was followed down on both sides. A lower path, or another reaction altogether, may exist. Any barrier between the gas and the path's start wasn't searched for in DFT. Where a path's products lie above its saddle, it was ranked mostly by their energy in the potential. The potential also searched for deeper bound states, from about 30 starts in which the ligand had already passed. In r²SCAN+rVV10, none had a rise to the products over 0.1 eV above the path's largest.", "zero_point_terms": "They are harmonic, from the vibrations of 14 atoms at and around the reacting bonds, with all the others held. None is given for a value whose free molecule isn't wholly among those atoms.", "warnings": "The optimiser's points go through the program's interface for dynamics, which can warn of a trajectory's energy whenever the search jumps to an unrelated structure. A real change of electronic state at a given structure shows against its single point, and is then listed as a doubt."}, "known_errors": ["This sort missed our check against the temperatures at which chlorosilanes begin to exchange Cl for F on fluoride powders, which tests only an order. Over 14 cases, the path's highest point over the free reagent in r²SCAN+rVV10 put 16 of 22 like pairs (73%) in the measured order, where the mark was 75% and chance gives 50%. No other reagent or sort of surface was tested. Si(CH₃)₄, which doesn't react, lay above SiCl₄ on 5 of the 5 fluorides that have both values, where the mark was 5 of 6. No single step's measured barrier was found.", "A search with twice the effort and another seed led DFT to a highest saddle or a product over 0.1 eV lower in 8 of 28 repeated cases (by up to 1.19 eV), and to another sort of outcome in 3. On bare oxides alone, it found a lower one in 4 of 7. A finer k-mesh changed 14 cases' energies by 0.003 eV on average (0.4% of their mean size), and by at most 0.01.", "Molecules and crystals passed our check of the changes between like cases, against measured or tabulated enthalpies, which include the vibrations that these energies lack. r²SCAN+rVV10's mean errors, with their shares of the enthalpies' mean size, were 0.17 eV (5%) for 19 sublimations of halides, 0.10 eV (9%) for 13 gaseous dimers and adducts, 0.31 eV (33%) for 9 gas reactions that each exchange two to four F for Cl (half of it from InF₃ alone) and 0.33 eV (35%) for 4 reactions that form gaseous acetylacetonates. In the first two groups its values mostly lie above the enthalpies. On r²SCAN+rVV10's structures the four shares were 4, 8, 50 and 52% in HSE06-D3(BJ); 11, 10, 39 and 46% in rev-vdW-DF2; 43, 42, 41 and 53% in RPBE; 4, 5, 35 and 24% in ωB97M-V.", "Energies are electronic ones, extrapolated to no smearing, with no zero-point, thermal or entropy terms and no spin–orbit coupling. They hold for this slab and coverage, and the slab's size wasn't varied for this case."], "doubts": ["Some of these results are doubtful; see the notes after them."], "reacting_bonds": {"site_and_mechanism": "Si goes to a terminal F of the same Hf atom", "bonds_to_form": ["N174–Hf30", "Si161–F148"], "bonds_to_break": ["Si161–N174"], "bonds_free_to_break_or_stay": ["F148–Hf30"]}, "outcome": "One saddle was found on the path.", "values": [{"quantity": "barrier", "definition": "The energy of the saddle less that of the adsorbed complex. The path itself starts 0.25 eV above the latter, and no barrier between those two was calculated.", "eV": {"r²SCAN+rVV10": 1.46, "HSE06-D3(BJ)": 1.4, "rev-vdW-DF2": 1.37, "RPBE": 1.18, "ωB97M-V": 1.51}, "agreement": "The slab's 4 methods with dispersion span 0.14 eV, or 10% of r²SCAN+rVV10's value.", "zero_point_term_to_add_eV": {"r²SCAN+rVV10": -0.03}}, {"quantity": "saddle's energy from the gas", "definition": "The energy of the saddle less that of the reactants apart. It's negative where the saddle lies below the gas's level.", "eV": {"r²SCAN+rVV10": -0.4, "HSE06-D3(BJ)": -0.24, "rev-vdW-DF2": -0.09, "RPBE": 1.44, "ωB97M-V": -0.39}, "agreement": "The slab's 4 methods with dispersion agree on the sign, and span 0.31 eV, or 78% of r²SCAN+rVV10's value. RPBE, without dispersion, has the opposite sign to r²SCAN+rVV10."}, {"quantity": "reverse barrier", "definition": "The energy of the saddle less that of the path's end.", "eV": {"r²SCAN+rVV10": 0.83, "HSE06-D3(BJ)": 0.87, "rev-vdW-DF2": 0.77, "RPBE": 0.79, "ωB97M-V": 0.81}, "agreement": "The slab's 4 methods with dispersion span 0.10 eV, or 12% of r²SCAN+rVV10's value.", "zero_point_term_to_add_eV": {"r²SCAN+rVV10": -0.03}}, {"quantity": "largest rise", "definition": "Each method's own largest rise from one state to a later one, between the reactants and the products, among the states that it calculated. In r²SCAN+rVV10 it's from the adsorbed complex to the products apart.", "eV": {"r²SCAN+rVV10": 1.48, "HSE06-D3(BJ)": 1.4, "rev-vdW-DF2": 1.37, "RPBE": 1.44, "ωB97M-V": 1.57}, "agreement": "The slab's 4 methods with dispersion span 0.20 eV, or 14% of r²SCAN+rVV10's value."}, {"quantity": "adsorption energy", "definition": "The energy of the adsorbed complex less that of the reactants apart. It's negative where the gas binds, before it reacts. Only places near the reacting sites were searched.", "eV": {"r²SCAN+rVV10": -1.85, "HSE06-D3(BJ)": -1.64, "rev-vdW-DF2": -1.45, "RPBE": 0.26, "ωB97M-V": -1.89}, "agreement": "The slab's 4 methods with dispersion agree on the sign, and span 0.44 eV, or 24% of r²SCAN+rVV10's value. RPBE, without dispersion, has the opposite sign to r²SCAN+rVV10."}, {"quantity": "reaction energy", "definition": "The energy of the products apart less that of the reactants apart. It's negative where the step releases energy. The surface after was relaxed from this path's end, and may not be in its lowest form.", "eV": {"r²SCAN+rVV10": -0.37, "HSE06-D3(BJ)": -0.34, "rev-vdW-DF2": -0.27, "RPBE": -0.03, "ωB97M-V": -0.33}, "agreement": "The slab's 4 methods with dispersion agree on the sign, and span 0.10 eV, or 27% of r²SCAN+rVV10's value."}, {"quantity": "reaction energy before anything leaves", "definition": "The energy of the path's end less that of the reactants apart.", "eV": {"r²SCAN+rVV10": -1.23, "HSE06-D3(BJ)": -1.1, "rev-vdW-DF2": -0.85, "RPBE": 0.65, "ωB97M-V": -1.2}, "agreement": "The slab's 4 methods with dispersion agree on the sign, and span 0.38 eV, or 31% of r²SCAN+rVV10's value. RPBE, without dispersion, has the opposite sign to r²SCAN+rVV10."}, {"quantity": "desorption energy of what leaves", "definition": "The energy of the products apart less that of the path's end. It includes the surface's relaxation afterwards, and no barrier to it was searched for.", "eV": {"r²SCAN+rVV10": 0.85, "HSE06-D3(BJ)": 0.76, "rev-vdW-DF2": 0.58, "RPBE": -0.68, "ωB97M-V": 0.87}, "agreement": "The slab's 4 methods with dispersion agree on the sign, and span 0.29 eV, or 34% of r²SCAN+rVV10's value. RPBE, without dispersion, has the opposite sign to r²SCAN+rVV10."}, {"quantity": "reaction energy once the surface has settled", "definition": "The same equation's energy, with the surface after in the lowest form that a separate search found for the ligand on that atom. It was relaxed by DFT, at a cutoff of 570 eV throughout, and no path to it was calculated. This record's doubts don't cover that form.", "eV": {"r²SCAN+rVV10": -0.43, "rev-vdW-DF2": -0.32, "RPBE": -0.03, "HSE06-D3(BJ)": -0.39, "ωB97M-V": -0.36}, "agreement": "The slab's 4 methods with dispersion agree on the sign, and span 0.11 eV, or 26% of r²SCAN+rVV10's value."}], "notes": ["No rate is given, since the barrier or the vibrations that were calculated don't support one."], "states": {"about": "All of these are r²SCAN+rVV10's, unless a key names another method. An atom's number is its place in the cell, and a bonded neighbour is any atom within about 1.3 times the sum of the covalent radii, which at a saddle can be a mere contact. Energies count from the surface before the step, with any arriving gas far away. An imaginary wavenumber is from DFT's curvature along a direction that the optimiser's model gave, so its size is a lower limit. A slab's gap and edges are those of the whole thin slab at its k-points, surface states and underside included, so they aren't the material's own. Where a molecule has no bound empty level, its LUMO is a state of its box. The dipole is the whole cell's, and is positive where its positive end is on top.", "in_order": [{"state": "the surface before the step", "is": "a minimum", "lengths_Å": {"F148–Hf30": 1.87}, "bonded_neighbours_Å": {"Hf30": "F148 1.87, F128 2.01, F134 2.02, F117 2.02, F139 2.04, F109 2.11", "F148": "Hf30 1.87"}, "bader_charges_e": {"Hf30": 2.91, "F148": -0.66}, "gap_eV": {"r²SCAN+rVV10": 6.04, "HSE06-D3(BJ)": 7.61}, "band_edges_from_the_vacuum_eV": {"r²SCAN+rVV10": {"highest_filled": -10.82, "lowest_empty": -4.78}, "HSE06-D3(BJ)": {"highest_filled": -11.98, "lowest_empty": -4.38}}, "dipole_e_Å": 0.0}, {"state": "the arriving gas", "is": "a molecule of SiC₅H₁₅N", "lengths_Å": {"Si161–N174": 1.74}, "bonded_neighbours_Å": {"Si161": "N174 1.74, C170 1.87, C166 1.87, C162 1.88", "N174": "C176 1.45, C175 1.45, Si161 1.74"}, "bader_charges_e": {"Si161": 3.02, "N174": -1.51}, "homo_lumo_gap_eV": {"r²SCAN+rVV10": 4.76, "HSE06-D3(BJ)": 5.12}}, {"state": "the adsorbed complex", "is": "a minimum off the path, the lowest that was found with the gas whole, which may lie at another site", "energy_eV": -1.85, "lengths_Å": {"Si161–N174": 1.86, "N174–Hf30": 2.33, "C175–Hf30": 3.04}, "bonded_neighbours_Å": {"Hf30": "F148 1.90, F117 2.05, F134 2.07, F128 2.08, F139 2.13, F109 2.16, N174 2.33", "Si161": "C162 1.85, C166 1.86, C170 1.86, N174 1.86", "N174": "C176 1.50, C175 1.50, Si161 1.86, Hf30 2.33", "C175": "H177 1.09, H178 1.09, H179 1.09, N174 1.50"}, "bader_charges_e": {"Hf30": 2.87, "Si161": 2.97, "N174": -1.46, "C175": 0.29, "sum over the atoms from the gas": 0.21}, "gap_eV": {"r²SCAN+rVV10": 4.17, "HSE06-D3(BJ)": 5.26}, "dipole_e_Å": 1.08}, {"state": "the path's start", "is": "a minimum", "energy_eV": -1.6, "lengths_Å": {"N174–Hf30": 2.34, "Si161–F148": 2.98, "Si161–N174": 1.86, "F148–Hf30": 1.9}}, {"state": "the saddle", "is": "a saddle", "energy_eV": -0.4, "lengths_Å": {"N174–Hf30": 2.12, "Si161–F148": 1.88, "Si161–N174": 2.41, "F148–Hf30": 2.09}, "angles_deg": {"Si161–N174–Hf30": 98, "F148–Hf30–N174": 72, "N174–Si161–F148": 69, "Hf30–F148–Si161": 120}, "imaginary_wavenumber_per_cm": 158, "bonded_neighbours_Å": {"Hf30": "F134 2.03, F117 2.05, F128 2.06, F148 2.09, F109 2.12, F139 2.13, N174 2.12", "F148": "Si161 1.88, Hf30 2.09", "Si161": "C166 1.86, C162 1.87, C170 1.87, F148 1.88", "N174": "C175 1.48, C176 1.48, Hf30 2.12"}, "bader_charges_e": {"Hf30": 2.86, "F148": -0.83, "Si161": 2.93, "N174": -1.26}, "gap_eV": {"r²SCAN+rVV10": 2.46, "HSE06-D3(BJ)": 3.51}, "dipole_e_Å": 0.76}, {"state": "the path's end", "is": "a minimum", "energy_eV": -1.23, "lengths_Å": {"N174–Hf30": 1.99, "Si161–F148": 1.71, "Si161–N174": 3.69, "F148–Hf30": 2.21}, "bonded_neighbours_Å": {"Hf30": "N174 1.99, F134 2.07, F117 2.07, F109 2.07, F128 2.11, F139 2.19, F148 2.21", "F148": "Si161 1.71, Hf30 2.21", "Si161": "F148 1.71, C162 1.84, C166 1.85, C170 1.85", "N174": "C175 1.45, C176 1.46, Hf30 1.99"}, "bader_charges_e": {"Hf30": 2.79, "F148": -0.87, "Si161": 3.03, "N174": -1.25}, "gap_eV": {"r²SCAN+rVV10": 2.39, "HSE06-D3(BJ)": 3.44}, "dipole_e_Å": 1.03}, {"state": "the surface after the step", "is": "a minimum", "lengths_Å": {"N174–Hf30": 1.98}, "bonded_neighbours_Å": {"Hf30": "N174 1.98, F128 2.03, F117 2.04, F134 2.04, F139 2.08, F109 2.17", "N174": "C175 1.46, C176 1.47, Hf30 1.98"}, "bader_charges_e": {"Hf30": 2.76, "N174": -1.27}, "gap_eV": {"r²SCAN+rVV10": 2.5, "HSE06-D3(BJ)": 3.55}, "band_edges_from_the_vacuum_eV": {"r²SCAN+rVV10": {"highest_filled": -6.68, "lowest_empty": -4.18}, "HSE06-D3(BJ)": {"highest_filled": -7.32, "lowest_empty": -3.78}}, "dipole_e_Å": 0.51}, {"state": "the leaving gas", "is": "a molecule of SiC₃H₉F", "lengths_Å": {"Si161–F148": 1.61}, "bonded_neighbours_Å": {"F148": "Si161 1.61", "Si161": "F148 1.61, C170 1.86, C166 1.86, C162 1.86"}, "bader_charges_e": {"F148": -0.88, "Si161": 3.06}, "homo_lumo_gap_eV": {"r²SCAN+rVV10": 7.31, "HSE06-D3(BJ)": 7.63}}]}, "structures": {"about": "Positions in Å of the reacting groups and the atoms that hold them, with the vacuum along +z. The minima and saddles are r²SCAN+rVV10's. The slab is periodic in its plane, so two bonded atoms may be printed a cell apart.", "the path's start": "Hf30 4.11 6.55 17.96; F109 5.45 5.89 16.37; F117 3.87 4.53 18.21; F128 5.89 7.60 18.13; F134 3.74 8.36 17.04; F139 2.90 6.04 16.30; F148 2.39 6.91 18.70; Si161 3.25 6.18 21.46; C162 2.18 4.74 21.02; H163 1.54 4.55 21.89; H164 1.53 4.93 20.17; H165 2.75 3.83 20.84; C166 2.28 7.76 21.63; H167 2.04 8.22 20.67; H168 1.33 7.52 22.11; H169 2.79 8.50 22.25; C170 4.08 5.77 23.09; H171 4.56 4.79 23.07; H172 4.82 6.50 23.43; H173 3.30 5.73 23.85; N174 4.62 6.47 20.24; C175 5.67 5.42 20.37; C176 5.20 7.79 20.67; H177 5.23 4.42 20.28; H178 6.17 5.49 21.34; H179 6.43 5.55 19.60; H180 4.64 8.62 20.23; H181 5.16 7.88 21.76; H182 6.24 7.85 20.37", "the saddle": "Hf30 4.18 6.53 17.93; F109 5.44 5.93 16.33; F117 3.95 4.50 18.09; F128 5.91 7.63 18.10; F134 3.62 8.35 17.22; F139 2.84 6.07 16.33; F148 2.29 6.66 18.80; Si161 2.10 6.39 20.66; C162 0.40 5.67 20.39; H163 -0.21 5.99 21.25; H164 -0.11 6.02 19.49; H165 0.39 4.58 20.37; C166 1.84 8.15 21.18; H167 1.18 8.64 20.46; H168 1.31 8.11 22.13; H169 2.71 8.79 21.32; C170 2.72 5.30 22.05; H171 2.98 4.29 21.70; H172 3.57 5.70 22.60; H173 1.88 5.18 22.73; N174 4.43 6.43 20.03; C175 5.31 5.33 20.48; C176 4.94 7.68 20.63; H177 4.89 4.36 20.24; H178 5.46 5.38 21.56; H179 6.31 5.41 20.02; H180 4.51 8.56 20.15; H181 4.69 7.71 21.69; H182 6.03 7.74 20.54", "the path's end": "Hf30 4.28 6.53 17.93; F109 5.46 5.91 16.35; F117 3.94 4.49 18.07; F128 5.74 8.03 17.73; F134 3.37 8.31 17.40; F139 2.84 6.04 16.35; F148 2.37 6.53 19.06; Si161 1.66 6.39 20.61; C162 -0.03 5.70 20.41; H163 -0.56 5.86 21.36; H164 -0.63 6.19 19.64; H165 -0.01 4.63 20.21; C166 1.66 8.13 21.22; H167 1.02 8.75 20.59; H168 1.26 8.16 22.23; H169 2.65 8.58 21.24; C170 2.71 5.20 21.57; H171 2.97 4.32 20.97; H172 3.63 5.64 21.96; H173 2.12 4.85 22.42; N174 5.22 6.23 19.66; C175 5.92 5.11 20.25; C176 5.31 7.44 20.47; H177 5.74 4.20 19.69; H178 5.59 4.93 21.28; H179 7.00 5.30 20.28; H180 4.78 8.28 20.01; H181 4.87 7.28 21.46; H182 6.35 7.76 20.61"}, "notes_on_the_results": {"doubts": ["The highest saddle lies 0.7 eV above the top of the potential's best path. Either the potential is that far off here, or DFT has lost a lower route."]}, "run_times": ["search for a molecule's low forms with the learned potential OrbMol-v2, 2 runs (14 to 22 atoms): 22 to 108 s each on 8 vCPUs (AMD EPYC).", "search for the step's paths with the learned potential PET-MAD and D3(BJ) (182 atoms): 9,588 s on 16 vCPUs (AMD EPYC).", "r²SCAN+rVV10 relaxation, with the learned potential PET-MAD choosing the steps, 12 runs (160 to 182 atoms): 63 to 1,015 s each on 16 vCPUs (AMD EPYC, Intel Xeon).", "r²SCAN+rVV10 single point, with a search for lower electronic states, 15 runs (160 to 182 atoms): 126 to 779 s each on 16 vCPUs (AMD EPYC, Intel Xeon).", "r²SCAN+rVV10 relaxation of a molecule in the DFT code, with the learned potential PET-MAD choosing the steps, 3 runs (14 to 22 atoms): 24 to 84 s each on 8 vCPUs (AMD EPYC, Intel Xeon).", "r²SCAN+rVV10 single point of a molecule in the DFT code, with a search for lower electronic states, 5 runs (14 to 22 atoms): 28 to 99 s each on 8 vCPUs (AMD EPYC, AMD EPYC 9755, Intel Xeon).", "r²SCAN+rVV10 search for saddles and their ends in the DFT code, with the learned potential PET-MAD choosing the steps (182 atoms): 1,577 s on 16 vCPUs (Intel Xeon).", "rev-vdW-DF2 single point of a molecule in the DFT code, with a search for lower electronic states, 4 runs (14 to 22 atoms): 25 to 68 s each on 8 vCPUs (AMD EPYC, AMD EPYC 9755).", "RPBE single point of a molecule in the DFT code, with a search for lower electronic states, 4 runs (14 to 22 atoms): 15 to 38 s each on 8 vCPUs (AMD EPYC).", "HSE06-D3(BJ) single point of a molecule in the DFT code, with a search for lower electronic states, 2 runs (22 atoms): 17 to 21 s each on one H200.", "ωB97M-V single point of a molecule in the DFT code, with a search for lower electronic states, 3 runs (14 to 22 atoms): 18 to 19 s each on one H200.", "HSE06-D3(BJ) single point of a molecule in the DFT code, with a search for lower electronic states, 2 runs (14 atoms): 38 to 83 s each on 8 vCPUs (AMD EPYC, AMD EPYC 9755).", "ωB97M-V single point of a molecule in the DFT code, with a search for lower electronic states (14 atoms): 133 s on 8 vCPUs (AMD EPYC 9755).", "rev-vdW-DF2 single point, with a search for lower electronic states, 3 runs (160 to 168 atoms): 76 to 123 s each on 16 vCPUs (AMD EPYC).", "RPBE single point, with a search for lower electronic states, 3 runs (160 to 168 atoms): 57 to 136 s each on 16 vCPUs (AMD EPYC).", "HSE06-D3(BJ) single point, with a search for lower electronic states (160 atoms): 26 s on one H100.", "ωB97M-V single point, with a search for lower electronic states, 3 runs (160 to 168 atoms): 65 to 79 s each on one H200.", "rev-vdW-DF2 single points on 4 structures in the DFT code, with a search for lower electronic states (182 atoms): 670 s on 16 vCPUs (AMD EPYC).", "RPBE single points on 4 structures in the DFT code, with a search for lower electronic states (182 atoms): 373 s on 16 vCPUs (AMD EPYC).", "HSE06-D3(BJ) single points on 4 structures in the DFT code, with a search for lower electronic states (182 atoms): 7,024 s on 16 vCPUs (Intel Xeon).", "a run of the DFT code that needed more memory (168 atoms): 2,056 s on 16 vCPUs (Intel Xeon).", "ωB97M-V single points on 4 structures in the DFT code, with a search for lower electronic states (182 atoms): 311 s on one H100.", "r²SCAN+rVV10 force constants by finite differences in the DFT code, 5 runs (160 to 182 atoms): 487 to 5,767 s each on 16 vCPUs (AMD EPYC, Intel Xeon).", "r²SCAN+rVV10 force constants by finite differences in the DFT code, 2 runs (14 to 22 atoms): 200 to 302 s each on 8 vCPUs (AMD EPYC).", "search for bound states with the learned potential PET-MAD and D3(BJ) (182 atoms): 992 s on 16 vCPUs (AMD EPYC).", "HSE06-D3(BJ) single point, with a search for lower electronic states, 2 runs (160 to 168 atoms): 29 to 32 s each on one H200.", "search for low forms with the learned potential PET-MAD and D3(BJ) (168 atoms): 1,663 s on 16 vCPUs (AMD EPYC).", "r²SCAN+rVV10 relaxation of a molecule in the DFT code, with the learned potential OrbMol-v2 choosing the steps, 2 runs (14 to 22 atoms): 19 to 61 s each on 16 vCPUs (AMD EPYC).", "a run of the DFT code that needed more memory (14 atoms): 55 s on 8 vCPUs (AMD EPYC)."]}